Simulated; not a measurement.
{"step": "Al(CH2CHCH2)Cl* → Al(CH2CHCH2)* + Cl*", "face": "Ni₂Al₃(10-11)", "about": "Part of a network of reactions for the thermal atomic layer deposition of Ni2Al3 on itself. The slab was cut from the crystal at rev-vdW-DF2's lattice (a = 4.023, c = 4.895 Å), and is 8.5 Å thick, with its lowest 56% of atoms held and Al outermost. In rev-vdW-DF2 it had the lowest surface energy of 27 endings of 9 low-index faces that aren't polar, each in its smallest cell, at chemical potentials midway between those of the film's equilibria with its two neighbouring solids. In rev-vdW-DF2's tests of this slab with Cl, CO and an adatom, a finer k-mesh than the energies' moved an energy of adsorption by up to 0.01 eV (0.9%), a wider cell (where the site was the same) by 0.01 eV (0.9%), and more held layers by 0.04 eV (2.9%), where the percentages are of those energies' mean size.", "method": "Plane-wave PAW DFT in our DFT code. rev-vdW-DF2 made the structures and vibrations, from starts that learned potentials proposed, and r²SCAN+rVV10, optB88-vdW and RPBE are single points on those structures. optB88-vdW is close kin to rev-vdW-DF2, so their agreement shows little, and RPBE has no dispersion, so it binds large fragments too weakly. A star marks what is adsorbed. Each fragment is alone in its cell on a clean face, where a film that grows is crowded and rough. Energies are electronic, with no zero-point energy unless they say so. The slab is Al60Ni30, with its lowest 50 atoms held, in a cell of 1.21 nm² by 25 Å, with a dipole correction. Its k-mesh is 2×2 shifted for structures and 3×3 for energies, which are extrapolated from a Gaussian smearing of 0.2 eV. Each energy had a search for lower electronic states. rev-vdW-DF2's also tested for a magnet, and the other methods have spin only where it found one. Wavenumbers are with the slab held still, so by the reduced mass the stretch of a bond to one of its atoms is too low, by up to about half where that atom is much the lighter. Reactants and products are each at their lowest found, and apart, from runs that aren't among those timed here. Atoms count as bonded within 1.22 times the sum of their covalent radii plus 0.1 Å, and hollows of different stacking aren't told apart.", "search": "The learned potential PET-MAD began 18 scans and 40 guesses with the bonds half made, and refined the lowest, which it also tried at 24 other places. Another learned potential climbed from 32 copies of the lowest tops. DFT tried 1 of the lowest paths, and a lower one may exist. Moves between sites and conformers are taken to be faster than the step. One calculator jumped between all these structures, which is the likely cause of any warning on its trajectory's energy.", "known_errors": ["Against 15 barriers of small molecules on Ru, Rh, Ir and NiAl, derived from measurements (three are those of functionals that match molecular beams, one of them RPBE), the mean absolute error was 0.41 eV (46% of the mean size) in rev-vdW-DF2, 0.50 (55%) in r²SCAN+rVV10, 0.35 (39%) in optB88-vdW and 0.16 (18%) in RPBE. On average rev-vdW-DF2 put the 7 from the gas 0.56 eV (77%) too low, the 5 splittings on the surface 0.29 eV (31%) too low and the 3 recombinations 0.28 eV (22%) too high. In rev-vdW-DF2, 29 differences between them of over 0.2 eV (0.87 on average) were 58% off, and 86% had the right sign. So rev-vdW-DF2 missed our pass mark (0.2 eV and 25%, with differences under 50% off and 85% right in sign). RPBE met it. Trends between faces are barely tested. No measured case had a halogen, a precursor or a large ligand, or was on Mo or a silicide.", "In all 26 whole reactions that were checked against tabulated enthalpies (of metal halides, carbonyls and RuO₄), all four methods put the way from the gaseous precursor to the film too far uphill, by a mean 1.6 to 1.9 eV a molecule (47% to 57% of the mean size). Their spread doesn't show this error, and how it's shared among the steps is unknown.", "A random 162 steps were searched again on PET-MAD alone, about three times as hard and from another seed. In rev-vdW-DF2 its top was over 0.1 eV lower (about 14% of a typical barrier) in 24, and that much higher in 11. Only 10 of the lower ones were converged saddles that lead to the products, and those were at most 0.5 eV lower.", "As a test of the program alone, VASP made r²SCAN+rVV10 single points on the same structures for 1099 steps of smaller fragments without spin. Its barriers differed from our DFT code's by a mean 0.004 eV (0.6% of their mean size), and by at most 0.03."], "outcome": "The top is a saddle that was converged on DFT's forces, with a negative curvature along its mode. DFT relaxations from its two sides gave the structures before and after it. Those could stop at 0.05 eV/Å, so either may be a shelf and no true minimum.", "top_above_the_reactants_eV": {"rev-vdW-DF2": 0.2, "r²SCAN+rVV10": 0.21, "optB88-vdW": 0.22, "RPBE": 0.2, "range": "0.02 eV, 10% of their mean size (0.02 eV without RPBE)"}, "reaction_energy_eV": {"rev-vdW-DF2": 0.0, "r²SCAN+rVV10": 0.06, "optB88-vdW": -0.01, "RPBE": -0.07, "range": "0.13 eV, of values near zero (0.07 eV without RPBE)", "signs": "differ, but only by RPBE's"}, "rates": {"about": "By transition-state theory, at kT/h over the highest in free energy of the top and the two sides, with no tunnelling, diffusion or count of equivalent paths. Where two fragments meet, a constant is per site, and is to be multiplied by both coverages. The adsorbate's atoms vibrate harmonically on a rigid slab, with imaginary modes and those under 50 cm⁻¹ raised to that, which understates the entropy of what is loosely bound.", "°C": [200, 300, 400], "forward": {"rev-vdW-DF2_zero_point_change_to_the_top_eV": -0.01, "rev-vdW-DF2_prefactor_over_the_top_at_300_°C_per_s": "3.0e+12", "log10_rate_constant_per_s": {"rev-vdW-DF2": [10.4, 10.8, 11.0], "r²SCAN+rVV10": [10.3, 10.7, 10.9], "optB88-vdW": [10.2, 10.7, 10.9], "RPBE": [10.4, 10.8, 11.0], "range": [0.2, 0.1, 0.1], "range_without_RPBE": [0.2, 0.1, 0.1]}}, "backward": {"rev-vdW-DF2_zero_point_change_to_the_top_eV": 0.01, "rev-vdW-DF2_prefactor_over_the_top_at_300_°C_per_s": "1.6e+12", "log10_rate_constant_per_s": {"rev-vdW-DF2": [9.9, 10.3, 10.6], "r²SCAN+rVV10": [10.5, 10.8, 11.0], "optB88-vdW": [9.7, 10.2, 10.5], "RPBE": [9.2, 9.7, 10.1], "range": [1.3, 1.1, 0.9], "range_without_RPBE": [0.8, 0.6, 0.5]}}}, "in_rev-vdW-DF2": {"apart": {"Al(CH2CHCH2)Cl*": "Al to 4 Al; C to 1 Al (×2); Cl to 1 Al", "Al(CH2CHCH2)*": "Al to 4 Al; C to 1 Al (×2)", "Cl*": "Cl to 2 Al"}, "along_the_path": {"before": {"eV_against_the_top_on_the_structures_mesh": -0.19, "parting_Al1–Cl10_Å": 2.41, "bonded": "Al to 4 Al; C to 1 Al (×2); Cl to 1 Al"}, "top": {"eV_against_the_top_on_the_structures_mesh": 0.0, "parting_Al1–Cl10_Å": 3.17, "bonded": "Al to 4 Al; C to 1 Al (×2); Cl to 2 Al"}, "after": {"eV_against_the_top_on_the_structures_mesh": -0.02, "parting_Al1–Cl10_Å": 3.46, "bonded": "Al to 4 Al; C to 1 Al (×2); Cl to 2 Al"}}, "at_the_top": {"bonds_to_the_slab_Å": {"Al1–Al(s)": [2.6, 2.65, 2.7, 2.83], "C5–Al(s)": [2.19], "C7–Al(s)": [2.04], "Cl10–Al(s)": [2.34, 2.73]}, "own_bonds_Å": {"Al1–C2": 1.96, "Al1–C5": 2.35, "C2–C5": 1.53, "C5–C7": 1.53}, "bader_charge_e": -2.0, "bader_charges_e": {"Al1": 0.77, "C2": -0.62, "C5": -0.66, "C7": -0.62, "Cl10": -0.86}, "work_function_eV": {"clean": 3.87, "with_it": 4.1}, "largest_move_of_a_slab_atom_Å": 0.46, "wavenumbers_cm-1": "57i 90 103 146 151 153 216 241 252 307 377 527 587 604 623 813 893 939 987 1017 1051 1152 1233 1357 1383 2867 2878 2923 2988 3054", "structure_Å": "Al1 0.00 0.00 1.92; C2 -0.75 -1.07 3.38; H3 -1.48 -0.57 4.03; H4 0.00 -1.61 3.97; C5 -1.37 -1.88 2.25; H6 -0.99 -2.92 2.26; C7 -2.90 -1.85 2.16; H8 -3.25 -0.83 2.41; H9 -3.33 -2.52 2.92; Cl10 1.12 2.96 2.19; Al(s) -1.51 1.08 0.02; Al(s) 1.81 -0.89 0.13; Al(s) 1.18 1.85 0.13; Al(s) -0.88 -1.67 0.13; Al(s) -3.61 -2.27 0.29; Al(s) 0.54 4.62 0.10"}}, "run_times": ["a search for a fragment's poses with the learned potential PET-MAD (100 atoms): 723 s on 16 vCPUs (Intel Xeon).", "a search for a step's saddles with the learned potential PET-MAD (100 atoms): 800 s on 16 vCPUs (Intel Xeon).", "rev-vdW-DF2 search for a saddle and its ends in our DFT code, with the learned potential PET-MAD choosing the steps (100 atoms): 313 s on 16 vCPUs (AMD EPYC).", "rev-vdW-DF2 relaxation of a slab in our DFT code (90 atoms): 31 s on 16 vCPUs (AMD EPYC).", "rev-vdW-DF2 single point on a slab in our DFT code, with a search for lower electronic states, 3 runs (90 to 100 atoms): 43 to 650 s each on 16 vCPUs (AMD EPYC, Intel Xeon).", "r²SCAN+rVV10 single point on a slab in our DFT code, with a search for lower electronic states, 2 runs (90 to 100 atoms): 135 to 261 s each on 16 vCPUs (AMD EPYC, Intel Xeon).", "optB88-vdW single point on a slab in our DFT code, with a search for lower electronic states, 2 runs (90 to 100 atoms): 32 to 98 s each on 16 vCPUs (AMD EPYC, Intel Xeon).", "RPBE single point on a slab in our DFT code, with a search for lower electronic states, 2 runs (90 to 100 atoms): 42 to 75 s each on 16 vCPUs (AMD EPYC, Intel Xeon).", "searches for saddles and their ends with a learned potential, and not DFT (100 atoms): 15 s on one shared H100.", "rev-vdW-DF2 force constants of an adsorbate by finite differences in our DFT code, 2 runs (100 atoms): 576 to 837 s each on 16 vCPUs (Intel Xeon)."]}